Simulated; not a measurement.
{"formula": "Hf2Fe3Pt", "space_group": "P6_3/mmc", "property": "plasma frequency and Fermi velocity", "method": {"name": "r²SCAN", "program": "The DFT code and BoltzTraP2 26.3.1", "known_error": "In our tests on 28 metals, its plasma frequencies missed the measured ones by 13% in the median and were mostly too high, most of all in the magnets Fe and FeSn, at 1.7 and 2.6 times the measured."}, "notes": ["BoltzTraP2 interpolated the bands from 630 irreducible k-points. The sums over the Fermi surface are at 300 K, without spin–orbit coupling. The plasma frequency is Drude's, unscreened. All electrons are taken to have one mean free path λ, which isn't calculated. Correlations that make electrons heavier are left out.", "These are the figures of the magnetic order that is given, and can change much with that order.", "The remaining notes are on the crystal's structure and ground state.", "r²SCAN puts the magnetic metals Cr, Fe and Co too low in energy beside many of their compounds, so one that has been made can seem unstable, most of all where that element is among its competing phases.", "r²SCAN can give a metal moments that are too large, or that the real one lacks, and can choose the wrong order."], "values": {"plasma_frequency_eV": 2.03, "rms_fermi_velocity_1e5_m_per_s": 2.69, "resistivity_times_mean_free_path_1e-16_ohm_m2": 36.3, "lowest_plasma_frequency_eV": 1.9, "highest_plasma_frequency_eV": 2.09, "resistivity_times_mean_free_path_along_best_axis_1e-16_ohm_m2": 34.0, "resistivity_times_mean_free_path_along_worst_axis_1e-16_ohm_m2": 42.0}, "structure": {"cell": {"a": 5.012, "c": 8.379}, "sites": [["Hf", "4f", "1/3", "2/3", 0.0646], ["Fe", "6h", 0.8255, 0.651, 0.25], ["Pt", "2a", 0, 0, 0]], "relaxed_in": "r²SCAN", "starting_structure": "a calculated one from the Alexandria database"}, "ground_state": {"method": "r²SCAN", "program": "dft", "energy_above_hull_meV_per_atom": 84, "magnetic_order": "antiferromagnetic"}, "notes_on_the_results": {"notes": ["The plasma frequency is 2.09 eV in the ab plane and 1.90 along c, with a root mean square of 2.03. On their own k-mesh, these sums have 0.33 states per eV and atom at the Fermi level.", "The resistivity times λ is 34.0 × 10⁻¹⁶ Ω m² in the ab plane and 42.0 along c, with a harmonic mean of 36.3."]}, "run_times": {"this_property": ["r²SCAN single point with band energies, 8 runs (12 atoms, 600 k-points, spin-polarised): from 47 s (bands at 48 k-points) to 2.8 min (bands at 320 k-points) on 16 vCPUs (Intel Xeon), summing to 15 min.", "BoltzTraP2, band interpolation and Boltzmann transport, 4 runs (12 atoms, 16 bands): from 5 s (222 irreducible k-points) to 8 s (630 irreducible k-points) on 4 vCPUs (AMD EPYC), summing to 28 s.", "Together these used 4.0 vCPU-hours."]}}